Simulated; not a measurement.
{"material": "amorphous Al₅₁Si₄₉ oxynitride with 22% N", "nominal_atomic_percent": {"Al": 19.83, "N": 13.45, "O": 47.67, "Si": 19.05}, "how_its_cells_were_made": "The learned potential PET-MAD-S 1.6 cooled 6 melts of about 100 atoms (starting temperature 3700 to 4400 K) at 81 to 98 K/ps, with its pressure corrected to DFT's, to 45% of their starting temperature, and then to 300 K in a few ps. VASP, in r²SCAN+rVV10 without spin, then relaxed each glass's atoms and volume at 0 K. Springs kept the hot anions from pairing. So fast a quench leaves more disorder than a real glass has, and the composition may really crystallise or unmix.", "cell": "Number 5 of 6. One cell's values scatter about the glass's.", "atoms_in_the_cell": {"Al": 20, "N": 14, "O": 49, "Si": 20}, "structure": {"method": "A learned potential's quench, last relaxed in r²SCAN+rVV10 by our DFT code.", "cubic_cell_side_angstrom": 10.627, "positions_angstrom": {"Al": [[9.26, 3.68, 5.3], [6.46, 5.82, 7.4], [1.69, 6.23, 9.83], [9.57, 9.39, 8.27], [9.63, 6.07, 9.64], [4.37, 4.73, 9.42], [8.37, 0.77, 6.85], [0.13, 2.31, 7.99], [0.64, 7.94, 1.74], [7.69, 4.84, 3.63], [0.84, 7.13, 6.95], [2.88, 3.99, 3.65], [4.04, 7.29, 7.98], [8.13, 8.68, 2.9], [5.66, 7.71, 4.12], [6.97, 5.25, 10.57], [8.27, 8.33, 10.48], [5.84, 1.39, 7.82], [9.17, 0.17, 1.84], [7.03, 0.08, 4.53]], "N": [[6.7, 1.24, 6.14], [7.56, 1.99, 8.62], [9.1, 5.27, 4.56], [6.53, 8.99, 5.07], [1.62, 7.79, 0.17], [3.83, 7.65, 4.19], [9.8, 0.7, 8.14], [4.82, 6.16, 6.55], [9.22, 1.35, 0.47], [4.43, 4.21, 2.54], [2.96, 4.97, 5.24], [10.53, 6.47, 2.53], [6.39, 8.55, 10.43], [3.97, 1.77, 1.43]], "O": [[4.25, 1.48, 7.16], [5.62, 8.51, 7.71], [10.42, 0.44, 3.0], [0.38, 5.47, 0.15], [10.36, 2.62, 4.55], [3.2, 4.13, 0.02], [5.64, 1.44, 3.82], [3.88, 8.72, 9.34], [9.43, 3.28, 7.08], [7.54, 3.24, 4.49], [1.62, 8.8, 2.87], [9.05, 7.95, 4.11], [2.35, 9.42, 5.34], [0.52, 6.16, 8.4], [8.4, 9.98, 9.68], [0.58, 0.5, 5.67], [0.51, 6.81, 5.31], [5.66, 0.19, 9.06], [8.8, 0.55, 5.11], [3.05, 2.25, 3.95], [6.43, 8.16, 2.5], [10.02, 3.7, 1.55], [1.27, 1.93, 0.86], [9.22, 8.93, 1.42], [2.46, 10.31, 0.42], [2.64, 7.34, 6.81], [3.31, 6.18, 9.14], [1.72, 2.48, 7.39], [5.61, 3.86, 0.02], [9.41, 7.85, 9.16], [3.77, 10.33, 3.33], [4.18, 3.94, 7.87], [5.49, 6.3, 1.09], [7.09, 4.22, 7.1], [8.09, 9.59, 7.18], [7.75, 10.42, 2.88], [7.14, 4.69, 1.95], [7.56, 7.04, 6.87], [2.2, 10.57, 7.71], [8.41, 4.65, 9.31], [3.07, 1.64, 9.51], [6.17, 5.96, 3.81], [4.09, 8.48, 1.27], [5.12, 3.54, 5.43], [0.36, 8.87, 7.16], [5.93, 5.79, 9.1], [8.23, 6.53, 0.21], [10.5, 3.02, 9.55], [1.69, 4.48, 2.5]], "Si": [[6.2, 2.45, 5.07], [8.69, 0.96, 9.53], [5.49, 9.27, 9.22], [3.43, 6.6, 5.47], [10.44, 2.54, 0.47], [10.27, 1.03, 4.47], [2.86, 9.06, 3.85], [10.01, 6.63, 4.16], [2.67, 1.27, 0.39], [5.64, 5.28, 2.38], [4.04, 1.3, 3.13], [1.39, 10.01, 6.45], [0.37, 5.01, 1.79], [8.11, 3.54, 8.13], [6.99, 8.51, 6.61], [5.58, 7.94, 1.11], [2.92, 8.81, 0.15], [2.85, 1.46, 7.91], [4.18, 4.47, 6.36], [4.29, 3.44, 1.02]]}}, "density": {"method": "The volume that VASP's r²SCAN+rVV10 gave after the learned potential's quench.", "known_error": "It was 4% from the measured density (root mean square) in 45 oxide glasses and dense films.", "g_per_cm3": 2.88}, "thermal_conductivity": {"method": "Calculated by the harmonic theory of Allen and Feldman, in r²SCAN+rVV10 without spin, by our plane-wave PAW DFT code. That relaxed the cell's atoms again at its volume, to 0.003 eV/Å, and found its force constants by perturbation theory, at 500 eV and Γ. They were interpolated to 4×4×4 wavevectors, with the long-ranged forces of the Born charges. A mode's diffusivity sums its couplings to the others by the heat flux, and we gave that sum's delta function a Gaussian's standard deviation of 1.5 meV, which is four spacings of the lower half of the modes. The modes have Bose–Einstein statistics, and the structure is frozen at every temperature. Anharmonicity, the long free paths of sound waves, any electrons' heat and a film's interfaces are left out.", "known_error": "It usually reads low, and it failed its check on films. For about 55 bulk oxide glasses at room temperature, it gave a median 0.8 of the measured value, and 0.65 to 1.1 for eight in ten. About a quarter of those were measured as diffusivities, which we multiplied by our own heat capacities. For 19 oxide and nitride films the median was 0.8 too, but that range was 0.5 to 1.6, and it predicted the changes between one laboratory's films no better than assuming none. In–Zn and In–Ga–Zn oxides read 0.45 to 0.75, and no oxide of Hf or Zr could be checked. Other temperatures are nearly unchecked, and the cold values can be much lower still, as Si₃N₄'s was at 100 K.", "at_300_k_w_per_m_k": 1.19, "along_x_y_and_z_at_300_k_w_per_m_k": [1.05, 1.27, 1.24], "by_temperature_w_per_m_k": {"100 K": 0.485, "150 K": 0.744, "200 K": 0.938, "250 K": 1.08, "300 K": 1.19, "400 K": 1.33, "500 K": 1.42, "600 K": 1.47}}, "dielectric_response": {"method": "Perturbation theory in r²SCAN+rVV10 by our DFT code, on a shifted 2×2×2 mesh, with the ions' part from the harmonic modes at Γ. One soft mode can dominate that part in a cell.", "known_error": "These weren't themselves checked against measurements. In 356 oxide cells both constants were a median 2% above those of a method in VASP, whose static constant erred by about 25% against measured oxides. That one was 1.6 to 1.8 times too high for five of nine films with much La or Zr, and only 0.4 to 0.6 of the four highest measured constants, those of Nb₂O₅, SrTa₂O₆, LaLuO₃ and a bismuth borate.", "electronic_dielectric_constant": 2.88, "static_dielectric_constant": 7.41, "mean_born_charges_e": {"Al": 2.76, "N": -2.11, "O": -1.83, "Si": 3.19}}, "run_times": ["r²SCAN+rVV10 relaxation, perturbation theory with a field and Allen–Feldman sums in our DFT code (103 atoms): 392 s on 16 vCPUs (AMD EPYC)."]}